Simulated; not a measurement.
{"material": "amorphous SiO₂/largely crystalline HfO₂ with an oxide layer of 75% Nb and 25% Be", "family": "dipole layers between amorphous silica and largely crystalline hafnia", "design": {"dopant": "Nb", "codopant": "Be", "share": 25}, "added_cations_1e14_per_cm2": {"Be": 1.81, "Nb": 5.44}, "method": "Learned potentials made this structure. NEP89 quenched the two films, and PET-MAD relaxed them, and then, with every mass set to 25 u, melted the middle of the stack at 5000 K, held it at 3200 K for 4.5 ps, cooled it to 1400 K in 9 ps and then to 100 K, and relaxed it. r²SCAN at 500 eV (PAW, Γ point, dipole correction) then relaxed it for up to 12 steps, towards 0.12 eV/Å. Atoms tagged 0 stayed where the potentials put them, and those tagged 2 moved as one body. The undoped stacks' and crystalline oxides' values were calculated beforehand in the DFT code, with the same PAW files. A threshold shift is the vacuum step of a blank, which is the same stack with a layer of HfO₂, less this stack's.", "check_against_measurements": "This method missed its check: for six elements, differences between mean shifts were 0.32 V off, where 0.25 was allowed and predicting no change gives 0.44. That supports a large change's direction, and not its size. The other quantities are unchecked. No measured shift was compared for Be. No measured shift was compared for Nb.", "limits": "There is no silicon channel, gate metal or fixed charge, and the layer was put at the interface by hand. The potentials have no explicit long-range electrostatics. PET-MAD's energies favour large dipoles more than r²SCAN's do, so it probably exaggerates differences between layers. The slab's free faces can set its gap. The melt's height is fixed by an assumed volume for each oxide, which the added thickness mostly repeats.", "note": "This is one small glass. Its step scatters from glass to glass by 0.6 to 1.2 V, depending on the layer, so only the mean of many is a prediction. A state's shares are as the DFT code divides it among the atoms, and another division would give other shares.", "zero_of_the_shifts": "The blank only adds HfO₂ to HfO₂, which should shift nothing, yet its vacuum step lies 0.26 ± 0.05 V from that of the stack with no layer, for an unknown cause. So the zero of these shifts is unsure by about that much, and those from the blank were mostly more negative than the measured ones. This layer's mean shift is negative from the blank and positive from the stack with no layer, so the calculation doesn't show which way it moves a threshold.", "threshold_shift_of_all_cells_V": {"mean": -0.161, "standard_error": 0.064, "cells": 128, "mean_from_the_stack_with_no_layer": 0.104}, "r2SCAN": {"vacuum_step_hafnia_less_silica_eV": -1.336, "slab_gap_eV": 2.936, "highest_filled_state_shares": {"Si": 0.0, "O": 0.94, "Hf": 0.06, "Be": 0.0, "Nb": 0.0}, "lowest_empty_state_shares": {"Si": 0.0, "O": 0.31, "Hf": 0.05, "Be": 0.0, "Nb": 0.64}, "threshold_shift_V": -0.447, "largest_force_left_eV_per_angstrom": 0.107, "dopants": {"Be": {"effective_coordination_number": 2.99, "oxygen_bond_angstrom": 1.536, "share_of_its_oxygens_on_Si": 0.4, "share_of_its_oxygens_on_Hf": 0.4}, "Nb": {"effective_coordination_number": 4.53, "oxygen_bond_angstrom": 1.893, "share_of_its_oxygens_on_Si": 0.36, "share_of_its_oxygens_on_Hf": 0.4}}, "Si_O_Si_bridges": 42, "oxygens_on_one_Si": 12, "O_O_bonds": 0}, "structure_from_the_learned_potentials": {"cell_angstrom": [10.5, 10.5, 29.0], "elements": "Si Si Si O O Si O Si O O O O O Si O Si O Si O O O Si O O Si O O O O O Si Si Si O Si Si O Si O O O O Si O Si O O O O O Si Si O O O Si Si O O O Si O O Si O O O O O O O O O O Hf O Hf Hf Hf O O Hf O O O O O O Hf Hf O Hf Hf O O Hf Hf O O Hf Hf Hf O O O Hf O Hf O Hf Hf O O O O O Hf O O Hf O O O O O O O O O O Hf O O O O O Hf O O Hf O O O Hf Be O Nb Nb O O O O O O O Be O O O Nb O O Nb O O Nb Nb O O", "tags": "0111111110000101010111011111001000110011111001111100000000010000100101112111222211211221122121221212212121112212111211221111212112112221212222211111111111111111111111111", "positions_angstrom": [[6.223, 4.49, 6.404], [6.185, 4.216, 9.522], [8.633, 2.562, 10.24], [4.205, 2.077, 12.713], [0.382, 7.108, 10.408], [1.065, 5.648, 10.666], [1.009, 4.966, 9.205], [1.415, 9.837, 12.2], [9.482, 3.91, 17.669], [4.187, 0.811, 5.754], [7.568, 8.087, 5.855], [6.368, 3.982, 7.932], [7.666, 4.291, 5.656], [5.015, 8.326, 12.118], [9.73, 7.758, 7.336], [3.915, 0.751, 11.87], [4.166, 2.169, 7.948], [7.65, 0.773, 12.044], [9.373, 4.705, 7.591], [8.922, 1.649, 11.548], [2.296, 0.659, 12.059], [0.912, 10.447, 15.097], [4.89, 8.663, 6.209], [2.28, 0.836, 15.318], [7.367, 6.579, 12.16], [5.582, 5.71, 9.531], [7.56, 6.95, 10.569], [7.124, 10.429, 10.732], [3.679, 10.112, 8.047], [10.27, 10.38, 7.064], [7.49, 0.161, 9.142], [9.988, 9.17, 8.078], [6.169, 7.696, 6.664], [6.127, 0.39, 8.229], [6.183, 7.178, 9.708], [3.154, 5.93, 12.692], [9.416, 6.224, 5.307], [9.2, 7.764, 5.802], [10.043, 3.196, 9.957], [2.612, 5.833, 11.17], [4.036, 7.315, 13.022], [0.12, 9.681, 11.199], [0.974, 8.584, 10.269], [8.571, 9.499, 8.755], [10.389, 3.931, 8.603], [5.056, 8.038, 10.528], [8.226, 1.592, 9.011], [7.63, 3.836, 10.191], [2.269, 8.709, 11.293], [7.91, 10.311, 13.318], [9.216, 4.729, 5.96], [3.746, 9.859, 6.427], [6.428, 7.874, 8.288], [5.076, 3.48, 5.799], [2.205, 9.547, 5.886], [0.645, 10.102, 5.731], [0.906, 2.618, 6.061], [0.977, 9.071, 8.698], [0.717, 1.18, 5.259], [5.209, 3.476, 10.609], [3.995, 2.358, 6.328], [5.842, 6.102, 6.366], [2.51, 2.918, 5.935], [4.596, 0.791, 8.71], [4.33, 0.828, 10.298], [0.59, 2.769, 7.681], [10.373, 3.712, 5.385], [1.087, 9.512, 13.754], [10.183, 8.895, 5.036], [8.726, 6.461, 13.036], [6.668, 1.986, 12.419], [4.055, 4.683, 13.114], [9.753, 4.731, 22.142], [4.591, 3.448, 19.878], [9.876, 7.46, 19.901], [1.856, 6.039, 13.679], [1.004, 0.596, 22.435], [6.253, 8.504, 23.532], [2.749, 3.258, 23.534], [6.253, 9.978, 22.143], [9.629, 3.892, 14.559], [9.739, 2.507, 16.203], [6.252, 2.006, 21.949], [1.334, 0.785, 20.228], [4.464, 6.121, 20.204], [4.501, 1.961, 23.907], [1.003, 1.966, 23.907], [4.48, 0.847, 20.273], [6.282, 2.268, 19.875], [9.752, 3.26, 23.535], [2.754, 9.981, 22.149], [0.928, 4.734, 18.419], [6.25, 3.256, 23.534], [6.278, 6.189, 18.364], [1.003, 7.214, 23.908], [9.756, 8.509, 23.536], [4.64, 10.06, 18.653], [2.753, 2.008, 21.949], [4.374, 8.616, 20.022], [4.502, 0.594, 22.434], [4.5, 5.843, 22.428], [8.082, 0.164, 18.246], [6.256, 7.254, 21.945], [0.863, 9.536, 16.458], [7.998, 1.961, 23.906], [0.786, 10.166, 18.712], [6.589, 9.184, 18.899], [2.753, 2.295, 19.862], [8.004, 7.211, 23.901], [1.002, 5.848, 22.432], [6.131, 7.495, 19.874], [0.999, 4.408, 23.961], [9.812, 6.17, 18.393], [7.607, 3.743, 19.914], [1.159, 3.312, 16.436], [4.501, 4.402, 23.955], [7.998, 5.014, 18.558], [1.0, 6.097, 20.263], [9.759, 2.01, 21.951], [2.753, 8.507, 23.534], [1.015, 8.631, 20.138], [5.999, 1.083, 18.122], [4.605, 5.771, 16.38], [1.134, 3.462, 19.808], [8.001, 4.404, 23.957], [8.002, 6.498, 20.231], [9.755, 9.981, 22.148], [7.803, 0.868, 20.128], [0.267, 4.951, 11.906], [6.252, 4.728, 22.142], [2.657, 7.449, 19.814], [9.422, 9.207, 18.899], [4.504, 7.209, 23.901], [2.751, 7.258, 21.947], [9.763, 7.26, 21.948], [2.505, 8.931, 18.228], [8.001, 5.843, 22.43], [0.074, 6.492, 15.185], [2.75, 4.73, 22.146], [8.002, 0.593, 22.434], [4.505, 9.651, 23.959], [8.001, 9.653, 23.96], [1.005, 9.656, 23.964], [4.499, 4.968, 18.44], [1.504, 6.904, 14.896], [9.99, 1.037, 17.832], [4.52, 7.435, 15.747], [2.688, 2.216, 16.572], [6.515, 7.915, 12.61], [5.829, 0.63, 15.299], [7.88, 1.846, 16.545], [2.882, 0.995, 18.084], [2.642, 6.059, 18.296], [8.009, 9.661, 16.352], [4.22, 2.783, 15.827], [2.07, 8.652, 16.779], [2.968, 3.574, 18.061], [4.655, 9.877, 12.48], [6.392, 3.461, 14.545], [10.172, 5.41, 13.712], [4.69, 8.646, 17.066], [6.564, 5.189, 12.35], [6.167, 2.556, 16.064], [6.222, 3.794, 17.57], [2.571, 7.74, 15.631], [6.976, 9.77, 14.904], [5.503, 3.515, 12.524], [10.221, 0.984, 14.974], [6.132, 8.06, 14.972]]}, "structure_after_r2SCAN": {"cell_angstrom": [10.5, 10.5, 29.0], "elements": "Si Si Si O O Si O Si O O O O O Si O Si O Si O O O Si O O Si O O O O O Si Si Si O Si Si O Si O O O O Si O Si O O O O O Si Si O O O Si Si O O O Si O O Si O O O O O O O O O O Hf O Hf Hf Hf O O Hf O O O O O O Hf Hf O Hf Hf O O Hf Hf O O Hf Hf Hf O O O Hf O Hf O Hf Hf O O O O O Hf O O Hf O O O O O O O O O O Hf O O O O O Hf O O Hf O O O Hf Be O Nb Nb O O O O O O O Be O O O Nb O O Nb O O Nb Nb O O", "tags": "0111111110000101010111011111001000110011111001111100000000010000100101112111222211211221122121221212212121112212111211221111212112112221212222211111111111111111111111111", "positions_angstrom": [[6.223, 4.49, 6.404], [6.16, 4.264, 9.509], [8.601, 2.61, 10.241], [4.086, 2.163, 12.675], [0.206, 7.205, 10.407], [0.898, 5.748, 10.666], [0.928, 5.032, 9.222], [1.19, 10.07, 12.118], [9.044, 4.397, 17.523], [4.187, 0.811, 5.754], [7.568, 8.087, 5.855], [6.368, 3.982, 7.932], [7.666, 4.291, 5.656], [4.835, 8.402, 12.1], [9.73, 7.758, 7.336], [3.795, 0.846, 11.818], [4.166, 2.169, 7.948], [7.536, 0.875, 12.03], [9.373, 4.705, 7.591], [8.837, 1.729, 11.58], [2.17, 0.808, 11.914], [0.471, 10.87, 14.962], [4.89, 8.663, 6.209], [1.844, 1.256, 15.196], [7.207, 6.701, 12.158], [5.533, 5.749, 9.506], [7.437, 7.076, 10.585], [7.082, 10.483, 10.724], [3.679, 10.112, 8.047], [10.27, 10.38, 7.064], [7.494, 0.176, 9.142], [9.988, 9.17, 8.078], [6.169, 7.696, 6.664], [6.127, 0.39, 8.229], [6.076, 7.235, 9.705], [2.968, 6.039, 12.701], [9.416, 6.224, 5.307], [9.2, 7.764, 5.802], [10.035, 3.191, 9.955], [2.427, 5.976, 11.181], [3.824, 7.436, 13.009], [-0.032, 9.847, 11.048], [0.855, 8.659, 10.283], [8.571, 9.499, 8.755], [10.389, 3.931, 8.603], [4.913, 8.083, 10.506], [8.214, 1.616, 9.024], [7.603, 3.888, 10.19], [2.056, 8.817, 11.401], [7.706, 10.416, 13.318], [9.216, 4.729, 5.96], [3.746, 9.859, 6.427], [6.428, 7.874, 8.288], [5.076, 3.48, 5.799], [2.205, 9.547, 5.886], [0.645, 10.102, 5.731], [0.906, 2.618, 6.061], [0.977, 9.071, 8.698], [0.717, 1.18, 5.259], [5.153, 3.528, 10.561], [3.995, 2.358, 6.328], [5.842, 6.102, 6.366], [2.51, 2.918, 5.935], [4.596, 0.791, 8.71], [4.302, 0.875, 10.282], [0.59, 2.769, 7.681], [10.373, 3.712, 5.385], [0.696, 9.924, 13.644], [10.183, 8.895, 5.036], [8.58, 6.713, 13.011], [6.55, 2.084, 12.397], [3.881, 4.773, 13.018], [9.269, 5.324, 21.971], [4.094, 3.995, 19.752], [9.401, 7.991, 19.735], [1.696, 6.153, 13.725], [0.52, 1.189, 22.264], [5.769, 9.097, 23.361], [2.265, 3.851, 23.364], [5.769, 10.571, 21.972], [9.166, 4.188, 14.436], [9.308, 2.912, 16.127], [5.769, 2.599, 21.779], [0.869, 1.324, 20.065], [3.982, 6.668, 20.026], [4.017, 2.554, 23.736], [0.519, 2.559, 23.737], [4.01, 1.394, 20.1], [5.802, 2.839, 19.684], [9.269, 3.853, 23.364], [2.27, 10.574, 21.978], [0.444, 5.289, 18.267], [5.766, 3.849, 23.363], [5.809, 6.653, 18.206], [0.519, 7.807, 23.737], [9.272, 9.102, 23.366], [4.144, 10.56, 18.524], [2.269, 2.601, 21.778], [3.908, 9.16, 19.918], [4.019, 1.187, 22.263], [4.017, 6.436, 22.257], [7.631, 0.647, 18.142], [5.772, 7.847, 21.774], [0.413, 9.951, 16.317], [7.515, 2.554, 23.735], [0.37, 10.673, 18.559], [6.126, 9.719, 18.782], [2.262, 2.835, 19.694], [7.52, 7.804, 23.73], [0.518, 6.44, 22.261], [5.657, 8.008, 19.693], [0.515, 5.001, 23.79], [9.324, 6.688, 18.235], [7.168, 4.288, 19.829], [0.721, 3.743, 16.184], [4.017, 4.995, 23.785], [7.536, 5.497, 18.422], [0.529, 6.642, 20.084], [9.275, 2.603, 21.78], [2.27, 9.1, 23.364], [0.566, 9.152, 19.96], [5.467, 1.585, 17.945], [4.168, 6.103, 16.219], [0.666, 4.021, 19.654], [7.517, 4.997, 23.786], [7.522, 7.046, 20.063], [9.271, 10.574, 21.977], [7.306, 1.437, 19.958], [0.066, 5.085, 11.9], [5.768, 5.321, 21.972], [2.206, 7.98, 19.647], [8.972, 9.74, 18.784], [4.02, 7.802, 23.73], [2.268, 7.851, 21.777], [9.28, 7.853, 21.778], [2.108, 9.451, 18.058], [7.518, 6.436, 22.259], [-0.129, 6.686, 15.182], [2.266, 5.323, 21.975], [7.519, 1.186, 22.264], [4.021, 10.244, 23.788], [7.518, 10.246, 23.789], [0.521, 10.249, 23.794], [4.013, 5.46, 18.297], [1.284, 7.105, 14.864], [9.596, 1.53, 17.718], [4.126, 7.808, 15.685], [2.245, 2.687, 16.392], [6.305, 7.974, 12.633], [5.46, 0.982, 15.241], [7.468, 2.219, 16.548], [2.383, 1.494, 17.93], [2.176, 6.576, 18.123], [7.631, 10.019, 16.32], [3.828, 3.224, 15.72], [1.635, 9.094, 16.624], [2.486, 4.07, 17.881], [4.484, 9.961, 12.458], [6.121, 3.664, 14.496], [9.963, 5.618, 13.682], [4.296, 8.908, 17.09], [6.453, 5.284, 12.319], [5.735, 2.881, 16.057], [5.799, 4.19, 17.546], [2.194, 8.174, 15.506], [6.624, 10.124, 14.858], [5.365, 3.618, 12.481], [9.769, 1.395, 14.86], [5.701, 8.481, 14.896]]}, "run_times": ["melt and quench of 2 cells with the learned potential PET-MAD, 64 runs (169 atoms): 3,645 to 6,798 s each on 4 vCPUs (AMD EPYC).", "r²SCAN relaxation, 128 runs (169 atoms): 113 to 1,267 s each on 16 vCPUs (AMD EPYC, Intel Xeon).", "HSE06 single point, 4 runs (169 atoms): 490 to 841 s each on 16 vCPUs (AMD EPYC, Intel Xeon)."]}